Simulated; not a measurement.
{"formula": "Ba2MnMoO6", "space_group": "Fm-3m", "property": "surface energy and band edges", "of": {"face": "(1 1 0)", "termination": "2 O, with Ba2MnMoO2 at 1.36 Å beneath it as cut"}, "method": {"name": "r²SCAN+U (U = 1.7 eV on Mn and 2.7 eV on Mo) on a slab, with HSE06 for the band edges that are marked so", "program": "dft", "known_error": "Magnets with a gap are untested, and on ten faces of other crystals ionisation energies were on average 0.8 eV too low in r²SCAN and 0.4 eV off in HSE06, and up to 1.7 and 1.1 too low. No slab in those tests had a U."}, "notes": ["The slab was started in the crystal's magnetic order, and no other was tried at the face.", "The band edges are the crystal's own, and leave out the face's states in the gap.", "The moments are sizes, for each element's outermost atoms, however deep those lie. Each is within a sphere whose radius is about 0.4 of its atom's shortest bond, so a change in that bond at the face changes the value by that alone.", "The cut parts a slightly buckled plane of atoms, and a face that ends in the whole plane can have very different values.", "The cut breaks 25.2 Ba–O (2.90 Å) and 8.4 Mn–O (2.18 Å) bonds per nm², for the two new faces together.", "With a U, the d or f electrons at a face may have several states, and no other was sought.", "The slab is bare and stoichiometric. A learned potential (PET-OMat) chose its cut and starting positions, from which r²SCAN+U relaxed it, with its middle held. A reconstruction may have been missed.", "The remaining notes are on the crystal's structure and ground state.", "In our tests on oxides of divalent Mn or Ni, the gap in r²SCAN with a U was mostly too narrow, by up to 1.8 eV.", "r²SCAN+U can choose the wrong magnetic order, or give one to a crystal that really has none."], "structure": {"cell": {"a": 8.202}, "sites": [["Ba", "8c", 0.25, 0.25, 0.25], ["Mn", "4a", 0, 0, 0], ["Mo", "4b", 0.5, 0.5, 0.5], ["O", "24e", 0.2653, 0, 0]], "relaxed_in": "r²SCAN+U (U = 1.7 eV on Mn and 2.7 eV on Mo)", "starting_structure": "a measured one from the Crystallography Open Database", "slab": {"atoms": 120, "thickness_A": 17.4, "surface_cell": {"a": 10.05, "b": 10.05, "gamma": 109.5}}}, "values": {"surface_energy_J_per_m2": 0.94, "ionisation_energy_eV": 5.02, "electron_affinity_eV": 3.49, "ionisation_energy_hse06_eV": 5.66, "electron_affinity_hse06_eV": 3.28, "gap_at_face_eV": 1.12, "filled_surface_states_above_valence_top_eV": 0.42, "tensile_surface_stress_averaged_over_directions_N_per_m": 0.8, "outer_atoms_move_out_from_slab_middle_A": {"O": -0.12}, "moment_within_spheres_of_topmost_atoms_μB": {"Mn": 3.93}, "their_moment_within_spheres_in_the_crystal_μB": {"Mn": 4.22}}, "ground_state": {"method": "r²SCAN+U", "program": "dft", "energy_above_hull_meV_per_atom": 0, "magnetic_order": "antiferromagnetic"}, "run_times": {"this_property": ["The learned potential PET-OMat, first guess at the structure, which DFT may not use (20 atoms): 13 s on 4 vCPUs (AMD EPYC).", "The learned potential PET-OMat, screening and relaxations of candidate slabs, 4 runs: from 55 s (at most 96 atoms, 1 face) to 2.7 min (at most 200 atoms, 2 faces) on 16 vCPUs, summing to 6.9 min.", "r²SCAN+U relaxation in a fixed cell, 8 runs (spin-polarised, cell with vacuum): from 54 s (60 atoms, 6 k-points, 4 steps) to 4.8 min (100 atoms, 8 k-points, 7 steps) on 16 vCPUs, summing to 24 min.", "r²SCAN+U single point, 14 runs (spin-polarised): from 7 s (20 atoms, 36 k-points) to 3.5 min (100 atoms, 15 k-points, cell with vacuum) on 16 vCPUs (AMD EPYC), summing to 20 min.", "r²SCAN+U single point, 3 runs (spin-polarised): from 42 s (40 atoms, 24 k-points) to 1.8 min (20 atoms, 135 k-points) on 4 vCPUs, summing to 3.2 min.", "r²SCAN+U single point with band energies, 4 runs (spin-polarised, cell with vacuum): from 3.8 min (100 atoms, 8 k-points, bands at 18 k-points) to 7.2 min (100 atoms, 15 k-points, bands at 18 k-points) on 16 vCPUs (AMD EPYC), summing to 19 min.", "r²SCAN+U single point with band energies (20 atoms, 36 k-points, bands at 1 k-point, spin-polarised): 18 s on 4 vCPUs (AMD EPYC).", "HSE06 single point with band energies (20 atoms, 36 k-points, bands at 1 k-point, spin-polarised): 36 s on 16 vCPUs (AMD EPYC).", "HSE06 single point, 2 runs (80 atoms, spin-polarised, cell with vacuum): 93 min (6 k-points) and 2.3 h (4 k-points) on 32 vCPUs (AMD EPYC).", "HSE06 single point, unfinished, 2 runs (60 atoms, 6 k-points, spin-polarised, cell with vacuum): 5.0 h each on 16 vCPUs (AMD EPYC).", "Together these used 303 vCPU-hours.", "These runs were for 4 cuts of its faces together."]}}